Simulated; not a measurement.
{"film": "NbSi2", "face": "NbSi₂(10-12)", "precursor": "NbF5", "co_reactants": ["SiHCl3", "H2"], "about": "A calculated cycle of thermal atomic layer deposition (ALD), in growth on one face of the film itself, so it says nothing of nucleation on another material. Its values are calculated, and use a measurement only where they say so. The precursor and the process may never have been tried, and volatility wasn't calculated. * marks an adsorbed species, (g) a gas and (s) a solid. Formulas show which atoms are joined, and no multiple bonds.", "caveat": "In rev-vdW-DF2's tests of this slab with Cl, CO and an adatom, a finer k-mesh than the energies' moved an energy of adsorption by up to 0.006 eV (0.5%), a wider cell (where the site was the same) by 0.01 eV (1.0%), and more held layers by 0.03 eV (2.5%), where the percentages are of those energies' mean size.", "series": ["Thermal ALD on NbSi₂(10-12) with SiHCl3 and then H2, in which the metal's precursor changes", "Thermal ALD on NbSi₂(10-12) from NbF5, in which the co-reactant changes", "Thermal ALD from NbF5 and SiHCl3 and then H2, in which the film or its face changes"], "conditions": "NbF5 at 10 Pa for 2 s, then SiHCl3 at 100 Pa for 10 s, then H2 at 100 Pa for 10 s, each followed by 5 s in vacuum. Single NbF5 units are in equilibrium with larger molecules, which are taken to land as such units with no barrier.", "method": {"slab": "The slab was cut from the crystal at rev-vdW-DF2's lattice (a = 4.810, c = 6.607 Å), and is 7.6 Å thick, with its lowest 52% of atoms held and Si outermost. In rev-vdW-DF2 it had the lowest surface energy, by only 1 to 3%, of 24 endings of 6 low-index faces that aren't polar, each in its smallest cell, at chemical potentials midway between those of the film's equilibria with its two neighbouring solids.", "dft": "Plane-wave PAW DFT in our DFT code. Each adsorbed fragment and each step was calculated alone on a slab about 11 to 14 Å wide. Learned potentials proposed poses and paths, and rev-vdW-DF2 gave the structures and the adsorbates' harmonic vibrations. r²SCAN+rVV10, optB88-vdW and RPBE are single points on those. optB88-vdW is close kin to rev-vdW-DF2, so their agreement shows little. RPBE has no dispersion, and can leave a molecule unbound on those structures, which acts as a false barrier to its landing, so its kinetics means little for bulky precursors.", "network": "The steps were listed by rule: the loss of each ligand, the scissions of small fragments, chosen transfers of H and of ligands, and the ways to volatile products. A step outside that list may be faster. A metal complex or silane that any of our cycles doses is taken only in the pose in which it lands, even where a step makes it on the face. Some have a form that is lower by 0.2 to about 2 eV, so such a step can be far too slow.", "rates": "Harmonic transition-state theory, on the adsorbates' own modes less a saddle's lowest, with those under 50 cm⁻¹ raised to that, and ideal gases with their full entropy. There's no tunnelling, and equivalent paths count once. Diffusion and a molecule's landing in its adsorbed state are assumed to have no barrier. An atom joins or leaves a solid, with no barrier, as a bare adatom. On a flat face a lone one usually lies well above the solid, so the last ligand may leave more easily at a real step or island. A metal atom can also do so with one of the face's O, as at a kink, and in a further run with one halogen. Either can give etching, which may or may not be real. Where DFT's layers of a compound film's own elements, or of Al or Zn, gather into islands, atoms also pass straight between those and the solids, which can speed etching as well as growth, though a step's values are a lone adatom's. Other atoms first have to leave theirs.", "simulation": "Our own mean-field rate equations, with 15 sites a nm² and nothing fitted to measurements, ran from the clean face for up to 100 cycles. Residues can go on building up for thousands, so even a growth that isn't marked as still changing may later fall, or stop. By-products never return, one with a metal, Si or B but no C or H leaves no faster than its vapour pressure in that functional allows (where it isn't also a reactant, and the calculated solids and 100 Pa of O2 can make it up; RPBE's is often many powers of ten above the others', and can give false etching), and the face keeps its structure. In a cycle, residues stay on top and block the face, and a solid that their chemical potentials favour is only noted. The precursor was also run by itself, on the steps that all its cycles on this face share, and once more with its metal's carbides, nitrides, oxides and phosphides free to grow and one atomic layer of the film within reach. Any carbon of its own can also become graphite, with no barrier, in a third such run, and in no other. In those three its own O, and its N except on a nitride, are crowded as its other fragments are. No other solid has a surface of its own, so the model can miss the growth of an oxide that ends a real window. The cycles ended sooner only where they repeated exactly, or were very slow to integrate. Any others are marked as still changing if their deposit varied by over 5% plus 0.005 atoms a nm² in the last 30, unless they swing. A swing's mean can depend on the time steps. The metal and each calculated compound of the film's two elements can grow, with no barrier to nucleation or to mixing, though a bare metal atom reaches a compound only through its pure solid, and one atomic layer of the earlier film can react in each cycle, or in the whole of a reactant's run by itself. Many windows rest on that depth. Si or B that nothing takes up stays adsorbed, so its dose limits itself by assumption. Bare foreign adatoms that are under 1e-20 a site name no solid, unless the face also holds islands of them, or bare carbon chains.", "crowding": "A fragment's binding weakens as in DFT's layers of it, or of one with the same two or more atoms other than H, and steeply beyond the densest, which a small cell can make too sharp for a large ligand. Any other, and NH3, is raised by the layer's spreading pressure times its van der Waals footprint, and if it's volatile by at most its binding. Any attraction in DFT's layers is left out, unless single atoms gather into islands. A gas with a calculated vapour pressure counts as volatile above 1e-4 Pa, a sharp switch that can itself start or stop the growth. Only this cycle's own layers lend their curves, so another cycle on this face may crowd the same fragment differently. A molecule that may lie on top of the layer takes almost no room, so one that evaporates slowly can pile up past a layer. A metal complex's saddle is raised as its reactants are, and any other by the mean of its two sides. There are no hydrogen bonds between unlike species, so NH3 and H2O are hindered too much. In 5678 of our rev-vdW-DF2 calculations of a fragment or a saddle in a layer of another, made after this rule was chosen, the mean rise was 0.52 eV, and 0.80 eV by this rule, whose mean error was 0.50 eV (77% of the rises' mean size). 40% of those layers were of O, CO, Cl or F, and 75% on pure metals. A full layer can jam, since a step's products need their whole size in it, which can give a false lack of growth. Growth can be very sensitive to those sizes: making one residue 7% smaller cut one cycle's a hundredfold, and giving fragments that differ only in H their own sizes, in place of one, moved some onsets by over 200 K, in several functionals alike. The model also assumes that H crowds only H, that bare metal atoms crowd only each other, that a co-reactant's own O, N, halogen, Si, B, Al or Zn species crowd only each other (but for O beside a halide or oxide precursor), and that all the rest crowd each other. In DFT's layers those groups do crowd each other. The assumption stands in for a real layer's defects and for reactions on top of it, so the groups' amounts can add up to more than a real face holds. One further run has a single group."}, "checks_against_measurements": ["This model missed our pass mark against published processes (70% of each outcome right, and temperatures within 50 K, better than guessing their median and 75% in order). So did an earlier version, whose cases guided its changes. It ran at its own doses, on flat faces, and is fitted to no case, but wasn't built blind to any. Growth counted, self-limited or not, at any temperature that the paper tried, unless one foreign solid stayed favoured. The figures are rev-vdW-DF2's. Its new cases are too few for a pass. Of 6 processes that grew the metal, it grew it in 3, but all of those are just old cases with one more dose. In 6 that grew an oxide or a nitride, it grew no metal, but nothing else either. For 7 precursors, its temperatures of decomposition were a mean 219 K from the published ones (42% of the absolute temperature; +162 K with its sign), or 120 K (23%; +40 K) if their carbon can become graphite, against 85 K for guessing their median. Many of the published ones are only upper bounds, and one is disputed. On the old cases, which are no test of the changes, it grew the metal in 19 of the 24 that did (RPBE in 4, and rev-vdW-DF2 in 2 if every adsorbate crowds every other), and wrongly in 3 of the 11 that didn't. It was off by 78 K (16%; +58 K) in 18 lowest reported temperatures of growth, against 47 K for guessing, and by 267 K (50%; +255 K) in 8 of decomposition, or 126 K (24%; +37 K) with graphite, against 86 K. Temperatures outside 50 to 650 °C count as those ends, and without graphite 9 of the 15 precursors didn't decompose below 650 °C. Most of the processes that grew the metal burn the ligands of Ru, Rh or Ir, and none confirms the model's growth from a chloride, or of a silicide or an aluminide.", "Against the tabulated enthalpies of 26 whole reactions of 12 precursors (halides, carbonyls and RuO₄), for each molecule of precursor, the mean absolute error was 1.57 eV (47% of the mean size) in rev-vdW-DF2, 1.59 (47%) in r²SCAN+rVV10, 1.94 (57%) in optB88-vdW and 1.76 (52%) in RPBE. Every one was too far uphill in every method, so the methods' spread doesn't show this error. VASP repeated three of them in all but RPBE, and was a further 0.05 to 0.36 eV uphill (2% to 13% of the error). In rev-vdW-DF2, 93 differences between them of over 0.3 eV (5.1 on average) were 15% off, and 95% had the right sign. So rev-vdW-DF2 missed our pass mark (0.5 eV and 15%). For 3 that burn two precursors' ligands, the mean absolute error was 5.53 eV (8.9% of the mean size) in rev-vdW-DF2, 4.46 (7.1%) in r²SCAN+rVV10, 5.67 (9.1%) in optB88-vdW and 4.88 (7.8%) in RPBE. So rev-vdW-DF2 missed our pass mark (the same).", "Against 15 barriers of small molecules on Ru, Rh, Ir and NiAl, derived from measurements (three are those of functionals that match molecular beams, one of them RPBE), the mean absolute error was 0.41 eV (46% of the mean size) in rev-vdW-DF2, 0.50 (55%) in r²SCAN+rVV10, 0.35 (39%) in optB88-vdW and 0.16 (18%) in RPBE. On average rev-vdW-DF2 put the 7 from the gas 0.56 eV (77%) too low, the 5 splittings on the surface 0.29 eV (31%) too low and the 3 recombinations 0.28 eV (22%) too high. In rev-vdW-DF2, 29 differences between them of over 0.2 eV (0.87 on average) were 58% off, and 86% had the right sign. So rev-vdW-DF2 missed our pass mark (0.2 eV and 25%, with differences under 50% off and 85% right in sign). RPBE met it. Trends between faces are barely tested. No measured case had a halogen, a precursor or a large ligand, or was on Mo or a silicide.", "Against 9 binding energies of H, O and small molecules on Ru, Rh and Ir, derived from measurements, the mean absolute error was 0.33 eV (29% of the mean size) in rev-vdW-DF2, 0.49 (43%) in r²SCAN+rVV10, 0.33 (29%) in optB88-vdW and 0.29 (25%) in RPBE. In rev-vdW-DF2, all of them were too strong. RPBE's error is mostly that of NH₃ and two alkanes, which it binds too weakly or not at all. In rev-vdW-DF2, 7 differences between them of over 0.2 eV (0.61 on average) were 25% off, and 100% had the right sign. So rev-vdW-DF2 missed our pass mark (0.2 eV and 25%, with differences under 50% off and 85% right in sign). Trends between faces are barely tested. No measured case had a halogen, a precursor or a large ligand, or was on Mo or a compound."], "this_network": {"fragments": 50, "steps": {"with a saddle": 65, "with no saddle on their lowest proposed path": 2, "with an estimated top": 2, "dropped, since a fragment of theirs falls apart by itself": 2}, "layers": 9}, "how_steps_are_given": "Each functional's list is the reaction energy and the barrier (electronic, in eV), and log10 of the rate constant per second at 200, 300 and 400 °C. All are for the bare face, and count from reactants that lie apart, so crowding changes them. A rate is the constant times each reactant's coverage, and a landing's is for one site at its dose's pressure. The bonds and the prefactor are rev-vdW-DF2's, and the prefactor goes with the electronic barrier at 300 °C. The lists of fastest steps rank only scissions, chosen transfers and desorption, and not additions or most other reverse steps, which may be faster.", "cycle": {"simulation": "rev-vdW-DF2's at 350 °C", "outcome": "self-limited growth, off the film's composition", "its last cycle's balance for each Nb atom, to two figures, without traces but with side reactions, which an endless supply of gas can make huge": "6.2 NbF5(g) + 9.8 SiHCl3(g) + 0.17 H2(g) → 0.019 Nb3Si2(s) + 0.17 Nb5Si3(s) + 0.075 NbSi2(s) + 1.1 NbCl5(g) + 3.6 NbCl4(g) + 0.47 NbF4(g) + 5.1 SiF4(g) + 2.7 SiHF3(g) + 1.1 SiCl2(g) + 0.22 SiF2(g) + 7.3 HCl(g) + 0.088 HF(g)", "route": "One closed route along that cycle's net flows, for one unit of Nb5Si3. Others run beside it, so its net reaction needn't be the balance. This route uses up Nb5Si3 in the dose of SiHCl3, unlike the simulated dose as a whole, which gains it.", "net": {"reaction": "5 NbF5(g) + 37/4 SiHCl3(g) + 37/4 H2(g) → Nb5Si3(s) + 25/4 SiF4(g) + 111/4 HCl(g)", "electronic energy, and free energy at 200, 300 and 400 °C with each gas at 1 bar, in eV": {"rev-vdW-DF2": [7.75, 1.75, 0.5, -0.74], "r²SCAN+rVV10": [7.25, 1.24, -0.01, -1.25], "optB88-vdW": [9.73, 3.73, 2.48, 1.24], "RPBE": [8.65, 2.65, 1.4, 0.16]}, "agreement": "The functionals disagree on the sign at 300 °C, where they differ by up to 2.49 eV, or 227% of its mean size.", "by_other_methods": {"about": "Enthalpy at 298 K, partly from measurement. The gases and the solid's free atoms are in each method, in Gaussians, with rev-vdW-DF2's vibrations. The atoms condense by their elements' measured enthalpies of sublimation (CRC Handbook, 2000), and a compound forms from its elements in rev-vdW-DF2. It has no spin–orbit coupling, whose lowering of a heavy atom would put deposition further downhill. No rate or simulation uses it. Against the tabulated enthalpies of 12 reductions of gaseous halides and oxides by H₂, the mean absolute error was 0.46 eV (20% of the mean size) in ωB97M-V, 0.55 (23%) in ωB97M(2) and 0.35 (15%) in CCSD(T). So ωB97M-V missed our pass mark (0.5 eV and 15%). On the 26 reactions by which the slabs' methods were checked, the mean absolute error was 0.72 eV (21% of the mean size) in ωB97M-V, 0.85 (25%) in ωB97M(2) and 0.32 (9.4%) in CCSD(T). On the 3 that burn ligands, the mean absolute error was 1.68 eV (2.7% of the mean size) in ωB97M-V, 1.68 (2.7%) in ωB97M(2) and 0.32 (2.1%) in CCSD(T) (on the 1 that gave a value). No scored case had Rh or Ir.", "enthalpy_at_25_°C_eV": {"CCSD(T)": -0.05, "ωB97M-V": 2.21, "ωB97M(2)": 2.84}}}, "doses": [{"dose": "NbF5", "sum": "5 NbF5(g) + 5 Cl* + 25/4 Si* → 5 NbCl* + 25/4 SiF4(g)", "steps": [{"step": "NbF5(g) → NbF5*", "times": "5", "rev-vdW-DF2": [-0.71, 0.0, 3.8, 3.7, 3.7], "r²SCAN+rVV10": [-1.01, 0.0, 3.8, 3.7, 3.7], "optB88-vdW": [-0.78, 0.0, 3.8, 3.7, 3.7], "RPBE": [0.67, 0.67, -8.5, -7.1, -6.0]}, {"step": "NbF5* → NbF4* + F*", "times": "5", "rev-vdW-DF2": [-0.71, 0.01, 12.5, 12.6, 12.6], "r²SCAN+rVV10": [-0.67, 0.03, 12.4, 12.5, 12.5], "optB88-vdW": [-0.71, 0.01, 12.5, 12.5, 12.6], "RPBE": [-1.14, 0.0, 13.0, 13.0, 12.9], "bonds_at_the_saddle": "Nb–F 2.71 Å", "log10_prefactor": 12.7}, {"step": "NbF4* → NbF3* + F*", "times": "5", "rev-vdW-DF2": [-0.24, 0.47, 7.4, 8.2, 8.8], "r²SCAN+rVV10": [-0.5, 0.18, 10.5, 10.8, 11.0], "optB88-vdW": [-0.2, 0.45, 7.6, 8.4, 9.0], "RPBE": [0.03, 0.63, 5.6, 6.8, 7.6], "bonds_at_the_saddle": "Nb–F 3.55 Å", "log10_prefactor": 12.4}, {"step": "NbF3* → NbF2* + F*", "times": "5", "note": "Its lowest proposed path had no saddle. Any further barrier is the height of a pose on that path over the lowest one.", "rev-vdW-DF2": [-0.15, 0.08, 11.8, 11.9, 12.0], "r²SCAN+rVV10": [-0.22, 0.22, 10.3, 10.7, 11.0], "optB88-vdW": [-0.13, 0.12, 11.3, 11.6, 11.7], "RPBE": [-0.2, 0.01, 12.6, 12.6, 12.6], "log10_prefactor": 12.6}, {"step": "NbF2* → NbF* + F*", "times": "5", "rev-vdW-DF2": [-0.36, 0.47, 7.7, 8.6, 9.2], "r²SCAN+rVV10": [-0.28, 0.69, 5.4, 6.7, 7.6], "optB88-vdW": [-0.29, 0.52, 7.2, 8.2, 8.9], "RPBE": [-0.41, 0.39, 8.6, 9.3, 9.8], "bonds_at_the_saddle": "Nb–F 3.17 Å", "log10_prefactor": 12.8}, {"step": "NbF* → Nb* + F*", "times": "5", "rev-vdW-DF2": [0.86, 0.86, 3.1, 4.8, 6.0], "r²SCAN+rVV10": [0.6, 0.85, 3.2, 4.7, 5.8], "optB88-vdW": [0.85, 0.85, 3.2, 4.9, 6.0], "RPBE": [1.08, 1.08, 0.8, 2.9, 4.4], "bonds_at_the_saddle": "Nb–F 2.82 Å", "log10_prefactor": 12.4}, {"step": "Nb* + Cl* → NbCl*", "times": "5", "rev-vdW-DF2": [-0.78, 0.42, 8.5, 9.3, 9.8], "r²SCAN+rVV10": [-0.58, 0.71, 5.5, 6.8, 7.7], "optB88-vdW": [-0.82, 0.4, 8.7, 9.4, 9.9], "RPBE": [-1.02, 0.36, 9.2, 9.8, 10.3], "bonds_at_the_saddle": "Nb–Cl 3.40 Å", "log10_prefactor": 13.0}, {"step": "Si* + F* → SiF*", "times": "25/4", "rev-vdW-DF2": [-0.3, 0.96, 2.9, 4.7, 5.9], "r²SCAN+rVV10": [-0.28, 1.02, 2.3, 4.2, 5.5], "optB88-vdW": [-0.19, 1.04, 2.1, 4.0, 5.4], "RPBE": [-0.39, 1.03, 2.2, 4.1, 5.4], "bonds_at_the_saddle": "F–Si 2.00 Å", "log10_prefactor": 13.2}, {"step": "SiF* + F* → SiF2*", "times": "25/4", "rev-vdW-DF2": [0.26, 0.7, 5.3, 6.6, 7.6], "r²SCAN+rVV10": [0.33, 0.83, 3.9, 5.5, 6.6], "optB88-vdW": [0.16, 0.69, 5.5, 6.8, 7.7], "RPBE": [0.17, 0.77, 4.7, 6.1, 7.1], "bonds_at_the_saddle": "F–Si 1.93 Å", "log10_prefactor": 12.8}, {"step": "SiF2* + F* → SiF3*", "times": "25/4", "rev-vdW-DF2": [-0.26, 0.0, 12.9, 12.9, 12.8], "r²SCAN+rVV10": [-0.26, 0.0, 12.9, 12.8, 12.7], "optB88-vdW": [-0.29, 0.0, 12.9, 12.8, 12.8], "RPBE": [-0.35, 0.0, 13.0, 13.1, 13.1], "bonds_at_the_saddle": "Si–F 2.23 Å", "log10_prefactor": 12.9}, {"step": "SiF3* + F* → SiF4*", "times": "25/4", "rev-vdW-DF2": [0.31, 0.95, 2.0, 3.7, 5.0], "r²SCAN+rVV10": [0.27, 0.94, 2.1, 3.9, 5.1], "optB88-vdW": [0.26, 0.91, 2.4, 4.1, 5.3], "RPBE": [-0.02, 0.86, 3.0, 4.6, 5.7], "bonds_at_the_saddle": "Si–F 1.73 Å", "log10_prefactor": 12.1}, {"step": "SiF4* → SiF4(g)", "times": "25/4", "rev-vdW-DF2": [0.22, 0.22, 12.9, 13.1, 13.1], "r²SCAN+rVV10": [0.26, 0.26, 12.5, 12.8, 13.0], "optB88-vdW": [0.3, 0.3, 12.1, 12.5, 12.7], "RPBE": [-0.08, 0.0, 13.0, 13.1, 13.1], "log10_prefactor": 15.0}]}, {"dose": "SiHCl3", "sum": "1.321 Nb5Si3(s) + 5 NbCl* + 37/4 SiHCl3(g) → 6.607 NbSi2(s) + 5 NbCl3* + 37/4 HCl(g) + 17/2 Cl*", "steps": [{"step": "SiHCl3(g) → SiHCl3*", "times": "37/4", "rev-vdW-DF2": [-0.4, 0.0, 4.8, 4.8, 4.7], "r²SCAN+rVV10": [-0.4, 0.0, 4.8, 4.8, 4.8], "optB88-vdW": [-0.5, 0.0, 4.8, 4.8, 4.8], "RPBE": [0.21, 0.21, -1.0, -0.3, 0.2]}, {"step": "SiHCl3* → SiCl3* + H*", "times": "37/4", "rev-vdW-DF2": [-0.94, 0.14, 10.8, 11.0, 11.1], "r²SCAN+rVV10": [-0.9, 0.14, 10.7, 10.9, 11.1], "optB88-vdW": [-0.79, 0.21, 10.0, 10.3, 10.6], "RPBE": [-0.47, 0.43, 7.7, 8.4, 8.9], "bonds_at_the_saddle": "Si–H 1.55 Å", "log10_prefactor": 12.2}, {"step": "SiCl3* → SiCl2* + Cl*", "times": "37/4", "rev-vdW-DF2": [-0.39, 0.12, 11.2, 11.4, 11.6], "r²SCAN+rVV10": [-0.5, 0.15, 10.9, 11.1, 11.3], "optB88-vdW": [-0.38, 0.15, 10.9, 11.1, 11.3], "RPBE": [-0.44, 0.2, 10.4, 10.8, 11.0], "bonds_at_the_saddle": "Cl–Si 2.42 Å", "log10_prefactor": 12.5}, {"step": "SiCl2* → SiCl* + Cl*", "times": "37/4", "rev-vdW-DF2": [-0.88, 0.21, 10.2, 10.6, 10.9], "r²SCAN+rVV10": [-0.96, 0.3, 9.2, 9.8, 10.2], "optB88-vdW": [-0.76, 0.31, 9.1, 9.7, 10.1], "RPBE": [-0.69, 0.27, 9.6, 10.1, 10.4], "bonds_at_the_saddle": "Si–Cl 2.34 Å", "log10_prefactor": 12.4}, {"step": "SiCl* → Cl* + Si*", "times": "37/4", "rev-vdW-DF2": [-0.1, 0.69, 5.3, 6.6, 7.5], "r²SCAN+rVV10": [-0.1, 0.89, 3.1, 4.8, 5.9], "optB88-vdW": [-0.16, 0.71, 5.1, 6.4, 7.3], "RPBE": [0.0, 0.83, 3.8, 5.3, 6.4], "bonds_at_the_saddle": "Si–Cl 2.62 Å", "log10_prefactor": 12.6}, {"step": "NbCl* + Cl* → NbCl2*", "times": "5", "rev-vdW-DF2": [0.12, 0.46, 7.7, 8.6, 9.2], "r²SCAN+rVV10": [0.27, 0.52, 7.1, 8.1, 8.8], "optB88-vdW": [0.09, 0.41, 8.3, 9.1, 9.6], "RPBE": [0.66, 0.66, 5.2, 6.5, 7.4], "bonds_at_the_saddle": "Nb–Cl 3.38 Å", "log10_prefactor": 12.7}, {"step": "NbCl2* + Cl* → NbCl3*", "times": "5", "rev-vdW-DF2": [0.12, 0.58, 7.4, 8.5, 9.3], "r²SCAN+rVV10": [-0.03, 0.49, 8.4, 9.3, 9.9], "optB88-vdW": [0.05, 0.49, 8.3, 9.3, 9.9], "RPBE": [-0.25, 0.15, 11.9, 12.2, 12.4], "bonds_at_the_saddle": "Nb–Cl 3.23 Å", "log10_prefactor": 13.6}, {"step": "Cl* + H* → HCl*", "times": "37/4", "rev-vdW-DF2": [1.67, 1.72, -4.6, -1.4, 0.9], "r²SCAN+rVV10": [1.86, 1.88, -6.3, -2.8, -0.3], "optB88-vdW": [1.62, 1.7, -4.4, -1.2, 1.0], "RPBE": [1.36, 1.48, -2.0, 0.8, 2.7], "bonds_at_the_saddle": "Cl–H 1.36 Å", "log10_prefactor": 13.7}, {"step": "HCl* → HCl(g)", "times": "37/4", "rev-vdW-DF2": [0.23, 0.23, 11.8, 12.1, 12.3], "r²SCAN+rVV10": [0.23, 0.23, 11.9, 12.1, 12.3], "optB88-vdW": [0.27, 0.27, 11.4, 11.8, 12.0], "RPBE": [-0.02, 0.0, 13.0, 13.1, 13.1], "log10_prefactor": 14.1}, {"step": "1/7 Nb5Si3(s) + Si* → 5/7 NbSi2(s)", "times": "37/4", "reaction_energy_eV": {"rev-vdW-DF2": -0.27, "r²SCAN+rVV10": -0.28, "optB88-vdW": -0.15, "RPBE": -0.23}}]}, {"dose": "H2", "sum": "6.607 NbSi2(s) + 5 NbCl3* + 37/4 H2(g) + 7/2 Cl* → 2.321 Nb5Si3(s) + 37/2 HCl(g) + 25/4 Si*", "steps": [{"step": "NbCl3* → NbCl2* + Cl*", "times": "5", "rev-vdW-DF2": [-0.12, 0.46, 8.0, 8.9, 9.5], "r²SCAN+rVV10": [0.03, 0.52, 7.4, 8.4, 9.0], "optB88-vdW": [-0.05, 0.44, 8.2, 9.1, 9.6], "RPBE": [0.25, 0.41, 8.6, 9.3, 9.9], "bonds_at_the_saddle": "Nb–Cl 3.23 Å", "log10_prefactor": 12.9}, {"step": "NbCl2* → NbCl* + Cl*", "times": "5", "rev-vdW-DF2": [-0.12, 0.34, 9.9, 10.5, 11.0], "r²SCAN+rVV10": [-0.27, 0.25, 10.8, 11.3, 11.6], "optB88-vdW": [-0.09, 0.31, 10.2, 10.7, 11.1], "RPBE": [-0.66, 0.0, 13.0, 13.1, 13.1], "bonds_at_the_saddle": "Nb–Cl 3.38 Å", "log10_prefactor": 13.5}, {"step": "H2(g) → H2*", "times": "37/4", "rev-vdW-DF2": [-0.23, 0.0, 5.5, 5.3, 5.2], "r²SCAN+rVV10": [-0.3, 0.0, 5.8, 5.7, 5.7], "optB88-vdW": [-0.16, 0.0, 4.9, 4.8, 4.7], "RPBE": [-0.02, 0.0, 3.3, 3.5, 3.6]}, {"step": "NbCl* → Nb* + Cl*", "times": "5", "rev-vdW-DF2": [0.78, 1.2, -0.6, 1.6, 3.2], "r²SCAN+rVV10": [0.58, 1.29, -1.5, 0.9, 2.6], "optB88-vdW": [0.82, 1.22, -0.8, 1.4, 3.0], "RPBE": [1.02, 1.38, -2.5, 0.1, 1.9], "bonds_at_the_saddle": "Nb–Cl 3.40 Å", "log10_prefactor": 12.2}, {"step": "H2* → 2 H*", "times": "37/4", "note": "Its top is the highest of several saddles.", "rev-vdW-DF2": [-0.68, 0.67, 6.6, 7.8, 8.7], "r²SCAN+rVV10": [-0.78, 0.73, 6.0, 7.3, 8.3], "optB88-vdW": [-0.68, 0.63, 7.0, 8.2, 9.1], "RPBE": [-0.61, 0.65, 6.8, 8.0, 8.9], "bonds_at_the_saddle": "H–H 0.77 Å", "log10_prefactor": 13.7}, {"step": "Cl* + H* → HCl*", "times": "37/2", "values": "as above"}, {"step": "HCl* → HCl(g)", "times": "37/2", "values": "as above"}, {"step": "Nb* → Nb(s)", "times": "5", "reaction_energy_eV": {"rev-vdW-DF2": -0.3, "r²SCAN+rVV10": 0.05, "optB88-vdW": -0.34, "RPBE": -0.16}}, {"step": "5/7 NbSi2(s) → 1/7 Nb5Si3(s) + Si*", "times": "65/4", "reaction_energy_eV": {"rev-vdW-DF2": 0.27, "r²SCAN+rVV10": 0.28, "optB88-vdW": 0.15, "RPBE": 0.23}}, {"step": "1/2 Nb(s) + Si* → 1/2 NbSi2(s)", "times": "10", "reaction_energy_eV": {"rev-vdW-DF2": -0.68, "r²SCAN+rVV10": -0.78, "optB88-vdW": -0.56, "RPBE": -0.66}}]}]}, "competing_reactions": {"fastest_steps_of_each_reactant_and_ligand": {"NbF5*": [{"step": "NbF5* → NbF4* + F*", "values": "as above"}, {"step": "NbF5* → NbF5(g)", "rev-vdW-DF2": [0.71, 0.71, 10.6, 11.8, 12.6], "r²SCAN+rVV10": [1.01, 1.01, 7.4, 9.1, 10.3], "optB88-vdW": [0.78, 0.78, 9.9, 11.1, 12.0], "RPBE": [-0.67, 0.0, 13.0, 13.1, 13.1], "log10_prefactor": 18.0}, {"step": "NbF5* + SiCl3* → NbF4* + SiCl3F*", "note": "In DFT further bonds parted beyond its top.", "rev-vdW-DF2": [-0.17, 0.6, 6.7, 7.8, 8.6], "r²SCAN+rVV10": [-0.23, 0.61, 6.5, 7.7, 8.5], "optB88-vdW": [-0.27, 0.43, 8.4, 9.3, 9.8], "RPBE": [-1.11, 0.23, 10.6, 11.1, 11.4], "bonds_at_the_saddle": "Nb–F 2.06 Å, F–Si 2.06 Å", "log10_prefactor": 13.1}], "SiHCl3*": [{"step": "SiHCl3* → SiHCl3(g)", "rev-vdW-DF2": [0.4, 0.4, 12.3, 12.8, 13.1], "r²SCAN+rVV10": [0.4, 0.4, 12.3, 12.8, 13.1], "optB88-vdW": [0.5, 0.5, 11.2, 11.9, 12.4], "RPBE": [-0.21, 0.0, 13.0, 13.1, 13.1], "log10_prefactor": 16.3}, {"step": "SiHCl3* → SiHCl2* + Cl*", "note": "Its top isn't a converged saddle, but is held where a learned potential's was.", "rev-vdW-DF2": [-1.12, 0.05, 11.6, 11.7, 11.7], "r²SCAN+rVV10": [-1.18, 0.03, 11.9, 11.9, 11.9], "optB88-vdW": [-0.98, 0.14, 10.7, 10.9, 11.1], "RPBE": [-0.65, 0.27, 9.3, 9.7, 10.1], "log10_prefactor": 12.1}, {"step": "SiHCl3* → SiCl3* + H*", "values": "as above"}], "H2*": [{"step": "H2* → H2(g)", "rev-vdW-DF2": [0.23, 0.23, 13.0, 13.1, 13.1], "r²SCAN+rVV10": [0.3, 0.3, 12.4, 12.8, 13.1], "optB88-vdW": [0.16, 0.16, 13.0, 13.1, 13.1], "RPBE": [0.02, 0.02, 13.0, 13.1, 13.1], "log10_prefactor": 15.1}, {"step": "H2* → 2 H*", "values": "as above"}, {"step": "H2* + F* → HF* + H*", "note": "Its top is the highest of several saddles.", "rev-vdW-DF2": [0.83, 1.19, 1.0, 3.1, 4.5], "r²SCAN+rVV10": [0.92, 1.36, -0.9, 1.6, 3.3], "optB88-vdW": [0.84, 1.21, 0.7, 2.9, 4.4], "RPBE": [0.6, 1.23, 0.6, 2.7, 4.3], "bonds_at_the_saddle": "H–H 1.07 Å, H–F 1.14 Å", "log10_prefactor": 13.5}]}, "the_precursor_alone": {"about": "One dose and purge of the precursor on the clean face at 400 °C, in rev-vdW-DF2's simulation.", "gases_given_off_less_taken_up_per_nm2": {"NbF5(g)": -7.3, "SiF4(g)": 6.3, "NbF4(g)": 1.7, "SiF2(g)": 0.047}, "left_on_each_nm2": {"NbF*": 4.5, "F*": 0.35}, "one_of_its_routes": "0.1786 NbSi2(s) + NbF5(g) → 0.03571 Nb5Si3(s) + NbF4(g) + 1/4 SiF4(g)", "steps": [{"step": "NbF5(g) → NbF5*", "values": "as above"}, {"step": "NbF5* → NbF4* + F*", "values": "as above"}, {"step": "NbF4* → NbF4(g)", "rev-vdW-DF2": [2.17, 2.17, -4.8, -0.9, 1.7], "r²SCAN+rVV10": [2.27, 2.27, -5.9, -1.9, 0.9], "optB88-vdW": [2.2, 2.2, -5.1, -1.2, 1.5], "RPBE": [1.26, 1.26, 4.9, 7.0, 8.5], "log10_prefactor": 18.1}, {"step": "5/7 NbSi2(s) → 1/7 Nb5Si3(s) + Si*", "times": "1/4", "values": "as above"}, {"step": "Si* + F* → SiF*", "times": "1/4", "values": "as above"}, {"step": "SiF* + F* → SiF2*", "times": "1/4", "values": "as above"}, {"step": "SiF2* + F* → SiF3*", "times": "1/4", "values": "as above"}, {"step": "SiF3* + F* → SiF4*", "times": "1/4", "values": "as above"}, {"step": "SiF4* → SiF4(g)", "times": "1/4", "values": "as above"}]}, "by_thermodynamics": {"about": "Each reactant's most favourable overall reaction by itself or with the film, whatever its rate, among the calculated solids and this network's gases, by rev-vdW-DF2's free energy at 300 °C.", "NbF5": {"reaction": "1.321 NbSi2(s) + NbF5(g) → 0.4643 Nb5Si3(s) + 5/4 SiF4(g)", "electronic energy, and free energy at 200, 300 and 400 °C with each gas at 1 bar, in eV": {"rev-vdW-DF2": [-1.81, -1.79, -1.79, -1.8], "r²SCAN+rVV10": [-2.28, -2.26, -2.26, -2.26], "optB88-vdW": [-1.94, -1.92, -1.92, -1.92], "RPBE": [-1.56, -1.54, -1.54, -1.54]}, "agreement": "The functionals agree on the sign at 300 °C, where they differ by up to 0.72 eV, or 38% of its mean size."}, "SiHCl3": {"reaction": "SiHCl3(g) → 1/4 Si(s) + 3/4 SiCl4(g) + 1/2 H2(g)", "electronic energy, and free energy at 200, 300 and 400 °C with each gas at 1 bar, in eV": {"rev-vdW-DF2": [-0.01, -0.08, -0.09, -0.1], "r²SCAN+rVV10": [0.0, -0.07, -0.08, -0.09], "optB88-vdW": [0.0, -0.06, -0.07, -0.09], "RPBE": [0.08, 0.01, 0.0, -0.01]}, "agreement": "The functionals disagree on the sign at 300 °C, where they differ by up to 0.09 eV."}, "H2": "none"}, "decomposition_in_the_gas": {"method": "Single points in Gaussian bases in our DFT code, on PBE0-D3(BJ) structures, for the single steps that a search with the learned potential OrbMol-v2 found likeliest. Saddles have transition-state theory's rates, and bonds that break without one a ceiling, from rejoining at every collision. The rates are for 10 Pa of the vapour in 100 Pa of N2, and are forward ones alone, so less is lost where the products rejoin. Surfaces, chains and routes of several steps aren't counted, and can be far faster. Against 5 measured rates of silanes' and aluminium alkyls' eliminations at high pressure, the rates were off by a mean factor of 18.1 in ωB97M-V, 19.8 in PBE0-D3(BJ) and 86.0 in r²SCAN-D4. As free-energy barriers, in ωB97M-V, 8 differences between them of over 0.2 eV (0.68 on average) were 29% off, and 100% had the right sign. So ωB97M-V missed our pass mark (tenfold, with differences under 50% off and 85% right in sign). No transition metal's rate was checked, nor the slowing at low pressure. These rates aren't in the simulation.", "NbF5": {"fastest_at_400_°C": "NbF5 → NbF4 + F", "doubts": ["Some of these results are doubtful; see the notes after them."], "log10 of a ceiling on the calculated channels' forward rate per second at 200, 300 and 400 °C": {"ωB97M-V": [-38.3, -28.5, -21.6], "PBE0-D3(BJ)": [-37.7, -28.0, -21.2], "r²SCAN-D4": [-41.2, -30.9, -23.7], "ωB97M(2)": [-39.0, -29.1, -22.1], "CCSD(T)": [-38.6, -28.7, -21.8]}, "notes_on_the_results": {"doubts": ["The splitting of Nb2F10 or Nb3F15 isn't counted as decomposition. In ωB97M-V, 25.3% of the formula units in 10 Pa are single NbF5 at 100 °C, and 100% at 400 °C. The total lacks their reactions with each other, and the oligomers' own channels."]}}, "SiHCl3": {"fastest_at_400_°C": "SiHCl3 → SiCl2 + HCl", "log10 of the calculated channels' forward rate per second at 200, 300 and 400 °C": {"ωB97M-V": [-18.0, -12.5, -8.6], "PBE0-D3(BJ)": [-16.2, -11.0, -7.4], "r²SCAN-D4": [-15.6, -10.5, -7.0], "ωB97M(2)": [-18.8, -13.1, -9.2], "CCSD(T)": [-18.4, -12.8, -8.9]}}, "H2": {"fastest_at_400_°C": "H2 → 2 H", "log10 of a ceiling on the calculated channels' forward rate per second at 200, 300 and 400 °C": {"ωB97M-V": [-39.8, -31.6, -25.8], "PBE0-D3(BJ)": [-38.0, -30.1, -24.5], "r²SCAN-D4": [-39.4, -31.3, -25.6], "ωB97M(2)": [-39.8, -31.6, -25.8], "CCSD(T)": [-40.2, -31.9, -26.1]}}}}, "simulated_growth": {"about": "Simulated every 25 °C. Growth is the metal's atoms a nm² in the last cycle, and counts from 0.15. It's unlimited, as in chemical vapour deposition, if it's over 30 or if a dose of the precursor by itself still deposits over a quarter as much after 200 to 1,900 s of it, on the shared steps, which lack any traps or routes that this cycle's add. That deposit may then still be changing, by tenfold or more. What one reactant deposits otherwise is named at about that share, and etching is a net loss of the metal. Such rates assume an endless supply of gas. Self-limited growth needn't be saturated, since the cycle may clear the residues that stop a reactant by itself. A window is where growth is self-limited, the metal's share of the deposit is within 9 at.% of the film's, the precursor doesn't go on depositing with its residues, and no foreign solid is named. One is named only if it's favoured at the end of every dose (in unlimited growth, of the precursor's), among the elements and the incomplete set of compounds, nearly all binary, that were calculated. The face also has to hold over one atom a nm² of each of its foreign elements, even if only in whole ligands, so a solid may be favoured within a window too. Of several, the one that gains most for each of its atoms is named, though another may be more stable. All four functionals put every checked deposition from a halide, a carbonyl or RuO4 too far uphill, by about half of its enthalpy's mean size, so a lack of growth, or etching, may be false even where they agree.", "doubt": "In rev-vdW-DF2 at 400 °C a dose converts or removes nearly all of the main solid in the one layer within reach, so with a deeper reach it might go on. Near or below the simulated amounts of Cl*, F* and Si*, DFT's layers rebuild the face or react, so their saturation is unsure, and a real face may go on reacting.", "rev-vdW-DF2": {"outcomes": {"50 to 75 °C": "no growth of NbSi2", "100 °C": "no growth of NbSi2, with solid Nb3Cl8 favoured", "125 to 300 °C": "no growth of NbSi2", "325 to 375 °C": "self-limited growth, off the film's composition", "400 °C": "no growth of NbSi2; a dose converts or removes nearly all of the main solid within reach, so the amounts may depend on that assumed depth", "425 to 650 °C": "etching; a dose converts or removes nearly all of the main solid within reach, so the amounts may depend on that assumed depth"}, "°C": [100, 150, 200, 250, 300, 350, 400], "Nb in a cycle": [0, 0, 0, 0, 0.034, 0.56, 0.074], "Si in a cycle": [0, -0.005, 0, 0, 0.02, 0.39, 0.088], "Nb from the precursor alone": [-0.011, -0.01, -0.03, -0.033, -0.031, -0.061, "etches all within reach"], "at_300_°C_where_the_cycles_give_no_growth": {"left_on_each_nm2": {"NbCl3*": 2.0, "NbF*": 2.0, "Cl*": 0.87, "NbCl*": 0.83}, "most_limiting_step": "Cl* + H* → HCl*, in the dose and purge of H2. Its barrier on the bare face is 1.72 eV. Made ten times faster both ways, it raises the growth a few cycles later from 0.034 to 0.6, the most of 27 tried that pile up no residue. Over the last 20 of 200 more cycles the mean growth is 0.59 with that haste, and 0.034 without."}}, "r²SCAN+rVV10": {"outcomes": {"50 to 350 °C": "no growth of NbSi2", "375 °C": "self-limited growth, off the film's composition", "400 °C": "self-limited growth, off the film's composition; a dose converts or removes nearly all of the main solid within reach, so the amounts may depend on that assumed depth", "425 °C": "no growth of NbSi2; a dose converts or removes nearly all of the main solid within reach, so the amounts may depend on that assumed depth", "450 to 650 °C": "etching; a dose converts or removes nearly all of the main solid within reach, so the amounts may depend on that assumed depth"}, "°C": [100, 150, 200, 250, 300, 350, 400], "Nb in a cycle": [0, 0, 0, 0, -0.014, -0.042, 0.42], "Si in a cycle": [0, 0, 0, -0.0073, -0.028, -0.084, 0.51], "Nb from the precursor alone": [0, -0.068, -0.03, -0.043, -0.099, "etches all within reach", "etches all within reach"], "at_350_°C_where_the_cycles_give_no_growth": {"left_on_each_nm2": {"NbCl3*": 1.7, "Cl*": 1.3, "NbCl*": 1.0, "F*": 0.94}, "most_limiting_step": "Cl* + H* → HCl*, in the dose and purge of H2. Its barrier on the bare face is 1.88 eV. Made ten times faster both ways, it raises the growth a few cycles later from -0.042 to 0.86, the most of 27 tried that pile up no residue. Over the last 20 of 200 more cycles the mean growth is 0.87 with that haste, and -0.042 without."}}, "optB88-vdW": {"outcomes": {"50 to 125 °C": "no growth of NbSi2, with solid Nb3Cl8 favoured", "150 to 350 °C": "no growth of NbSi2", "375 to 400 °C": "etching", "425 to 650 °C": "etching; a dose converts or removes nearly all of the main solid within reach, so the amounts may depend on that assumed depth"}, "°C": [100, 150, 200, 250, 300, 350, 400], "Nb in a cycle": [0, 0, 0, -0.0093, -0.04, -0.095, -1.9], "Si in a cycle": [0, 0, 0, -0.019, -0.081, -0.19, -3.9], "Nb from the precursor alone": [-0.0051, -0.05, -0.052, -0.032, -0.051, "etches all within reach", "etches all within reach"], "still_changing_in_the_last_cycle": "150 °C", "at_350_°C_where_the_cycles_give_no_growth": {"left_on_each_nm2": {"Cl*": 3.1, "Si*": 0.1, "NbCl*": 0.078}, "most_limiting_step": "Cl* + H* → HCl*, in the dose and purge of H2. Its barrier on the bare face is 1.70 eV. Made ten times faster both ways, it raises the growth a few cycles later from -0.095 to 0.6, the most of 24 tried that pile up no residue. Over the last 20 of 200 more cycles the mean growth is 0.6 with that haste, and -0.095 without."}}, "RPBE": {"outcomes": {"50 to 650 °C": "no growth of NbSi2"}, "°C": [100, 150, 200, 250, 300, 350, 400], "Nb in a cycle": [0, 0, 0, 0, 0, 0, 0], "Si in a cycle": [0, 0, 0, 0, 0.0065, 0.0057, 0], "Nb from the precursor alone": [0, 0, 0, 0, 0, 0, 0], "still_changing_in_the_last_cycle": "350 to 375 and 550 to 625 °C", "where_the_film_loses_almost_only_Si,_which_can't_last": "450 to 525 °C", "at_400_°C_where_the_cycles_give_no_growth": {"left_on_each_nm2": {"Si*": 2.0}, "most_limiting_step": "NbF4* → NbF3* + F*, in the dose and purge of NbF5. Its barrier on the bare face is 0.63 eV. Made ten times faster both ways, it raises the growth a few cycles later from 2.2e-06 to 7.1e-06, the most of 26 tried that pile up no residue. Over the last 20 of 200 more cycles the mean growth is 5.9e-06 with that haste, and 1.1e-06 without."}}, "rev-vdW-DF2, if every adsorbate crowds every other": {"50 to 425 °C": "no growth of NbSi2", "450 to 475 °C": "etching", "500 to 650 °C": "etching; a dose converts or removes nearly all of the main solid within reach, so the amounts may depend on that assumed depth"}, "rev-vdW-DF2, if a metal atom can join or leave the film with one halogen, as at a kink": {"50 to 300 °C": "no growth of NbSi2", "325 to 375 °C": "self-limited growth, off the film's composition", "400 °C": "no growth of NbSi2; a dose converts or removes nearly all of the main solid within reach, so the amounts may depend on that assumed depth", "425 to 650 °C": "etching; a dose converts or removes nearly all of the main solid within reach, so the amounts may depend on that assumed depth"}}, "one_simulated_cycle": {"about": "Cycle 6 of rev-vdW-DF2's simulation at 350 °C, on each nm². Only the largest amounts are given.", "doses": [{"dose": "NbF5", "gases_given_off_less_taken_up": {"NbF5(g)": -3.4, "SiF4(g)": 2.8, "NbF4(g)": 0.26}, "left_after_its_purge": {"NbF*": 3.8, "NbCl*": 2.1, "F*": 0.94, "Cl*": 0.74}, "change_in_solids": {"NbSi2(s)": -0.66, "Nb5Si3(s)": -0.34, "Nb3Si2(s)": -0.13}}, {"dose": "SiHCl3", "gases_given_off_less_taken_up": {"SiHCl3(g)": -5.4, "NbCl4(g)": 2.0, "H2(g)": 1.6, "SiHF3(g)": 1.5, "HCl(g)": 0.68, "NbCl5(g)": 0.61, "SiCl2(g)": 0.58}, "left_after_its_purge": {"Cl*": 4.5, "NbCl3*": 0.58}, "change_in_solids": {"NbSi2(s)": 1.1, "Nb5Si3(s)": 0.23, "Nb3Si2(s)": 0.14}}, {"dose": "H2", "gases_given_off_less_taken_up": {"HCl(g)": 3.4, "H2(g)": -1.7, "SiH2Cl2(g)": 0.0087, "SiCl2(g)": 0.0055}, "left_after_its_purge": {"Cl*": 2.8, "Si*": 0.21}, "change_in_solids": {"NbSi2(s)": -0.42, "Nb5Si3(s)": 0.2}}]}, "simulated_window_up_to_400_°C": {"rev-vdW-DF2": "none", "r²SCAN+rVV10": "none", "optB88-vdW": "none", "RPBE": "none", "agreement": "No functional has one.", "rev-vdW-DF2, if every adsorbate crowds every other": "none", "rev-vdW-DF2, if a metal atom can join or leave the film with one halogen, as at a kink": "none", "self-limited growth, without the window's other conditions": {"rev-vdW-DF2": "325 to 375 °C", "r²SCAN+rVV10": "375 to 400 °C", "optB88-vdW": "none", "RPBE": "none"}}}